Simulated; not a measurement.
{"formula": "CaMnTi(PO4)3", "space_group": "Cc", "property": "infrared spectrum", "method": {"name": "r²SCAN+U (U = 1.7 eV on Mn and 1.4 eV on Ti), from the harmonic vibrations at Γ and the Born charges, with those charges from Berry phases, and with the electronic permittivity in HSE06", "program": "dft", "known_error": "In our tests of r²SCAN on 200 measured infrared and Raman lines of 41 crystals, half of the frequencies were within 1.6% and nine in ten within 7%, soft ones worst, but no intensity was compared with a measurement; none of those tests was on a magnet."}, "notes": ["In our tests HSE06's electronic permittivity was 5% below the measured one in MnO, and 7 to 25% below PBEsol+U's in four oxides.", "By symmetry, the optical modes are 52A′ + 53A″, seen in both Raman and infrared spectra.", "Only a few kinds of bond are examined in naming a mode's motion, so it may also stretch others.", "The lines are at their harmonic, transverse frequencies. Stability away from Γ wasn't calculated. Intensities are areas, averaged over directions and for a mole of the formula as it's written. A relative one has the largest as 100. Brackets give the direction of the field that is absorbed. Only the main shares of the kinetic energy are given.", "The remaining notes are on the crystal's structure and ground state.", "In our tests on oxides, the gap in r²SCAN with a U missed measured ones by 0.5 eV on average, and was about as often too wide as too narrow.", "r²SCAN+U can choose the wrong magnetic order, or give one to a crystal that really has none.", "With a U, an order of the d orbitals can distort a crystal far more than it really does."], "caution": "Some of these results are doubtful; see the notes after them.", "values": {"infrared_active_lines": 105, "strongest_line_cm-1": 921, "its_intensity_km_per_mol": 2142, "total_intensity_km_per_mol": 21945, "highest_polar_longitudinal_frequency_cm-1": 1260, "lines": [{"frequency_cm-1": 38, "symmetry": "A″ (∥ b)", "relative_intensity": 0, "raman_active": true, "kinetic_energy": "O 98%", "motion": "turns PO₄ groups"}, {"frequency_cm-1": 68, "symmetry": "A″ (∥ b)", "relative_intensity": 0, "raman_active": true, "kinetic_energy": "O 74%", "motion": "turns PO₄ groups"}, {"frequency_cm-1": 76, "symmetry": "A′ (⊥ b)", "relative_intensity": 0, "raman_active": true, "kinetic_energy": "O 80%", "motion": "turns PO₄ groups"}, {"frequency_cm-1": 91, "symmetry": "A″ (∥ b)", "relative_intensity": 0, "raman_active": true, "kinetic_energy": "O 76%, P 20%", "motion": "shifts PO₄ groups"}, {"frequency_cm-1": 93, "symmetry": "A′ (⊥ b)", "relative_intensity": 0, "raman_active": true, "kinetic_energy": "O 79%", "motion": "turns PO₄ groups"}, {"frequency_cm-1": 102, "symmetry": "A″ (∥ b)", "relative_intensity": 0, "raman_active": true, "kinetic_energy": "O 76%", "motion": "turns PO₄ groups"}, {"frequency_cm-1": 115, "symmetry": "A′ (⊥ b)", "relative_intensity": 0, "raman_active": true, "kinetic_energy": "O 66%, Ca 22%", "motion": "turns PO₄ groups"}, {"frequency_cm-1": 121, "symmetry": "A′ (⊥ b)", "relative_intensity": 0, "raman_active": true, "kinetic_energy": "O 49%, Ca 39%"}, {"frequency_cm-1": 126, "symmetry": "A″ (∥ b)", "relative_intensity": 3, "raman_active": true, "kinetic_energy": "Ca 58%, O 35%"}, {"frequency_cm-1": 131, "symmetry": "A″ (∥ b)", "relative_intensity": 0, "raman_active": true, "kinetic_energy": "O 57%, Ca 26%"}, {"frequency_cm-1": 141, "symmetry": "A″ (∥ b)", "relative_intensity": 0, "raman_active": true, "kinetic_energy": "O 43%, Ca 40%"}, {"frequency_cm-1": 142, "symmetry": "A′ (⊥ b)", "relative_intensity": 6, "raman_active": true, "kinetic_energy": "Ca 52%, O 43%"}, {"frequency_cm-1": 151, "symmetry": "A′ (⊥ b)", "relative_intensity": 0, "raman_active": true, "kinetic_energy": "O 65%"}, {"frequency_cm-1": 159, "symmetry": "A″ (∥ b)", "relative_intensity": 0, "raman_active": true, "kinetic_energy": "O 42%, Ca 16%, Ti 15%"}, {"frequency_cm-1": 168, "symmetry": "A′ (⊥ b)", "relative_intensity": 0, "raman_active": true, "kinetic_energy": "O 60%, Ca 22%"}, {"frequency_cm-1": 172, "symmetry": "A′ (⊥ b)", "relative_intensity": 0, "raman_active": true, "kinetic_energy": "O 50%, Mn 21%"}, {"frequency_cm-1": 176, "symmetry": "A′ (⊥ b)", "relative_intensity": 0, "raman_active": true, "kinetic_energy": "O 69%, Ti 18%"}, {"frequency_cm-1": 177, "symmetry": "A′ (⊥ b)", "relative_intensity": 1, "raman_active": true, "kinetic_energy": "O 62%, P 16%", "motion": "shifts PO₄ groups"}, {"frequency_cm-1": 179, "symmetry": "A″ (∥ b)", "relative_intensity": 0, "raman_active": true, "kinetic_energy": "O 69%, P 18%", "motion": "shifts PO₄ groups"}, {"frequency_cm-1": 180, "symmetry": "A″ (∥ b)", "relative_intensity": 1, "raman_active": true, "kinetic_energy": "O 69%"}, {"frequency_cm-1": 190, "symmetry": "A″ (∥ b)", "relative_intensity": 0, "raman_active": true, "kinetic_energy": "O 61%, Mn 16%"}, {"frequency_cm-1": 197, "symmetry": "A′ (⊥ b)", "relative_intensity": 0, "raman_active": true, "kinetic_energy": "O 62%, Mn 22%"}, {"frequency_cm-1": 199, "symmetry": "A″ (∥ b)", "relative_intensity": 0, "raman_active": true, "kinetic_energy": "O 53%, Ti 21%"}, {"frequency_cm-1": 203, "symmetry": "A′ (⊥ b)", "relative_intensity": 0, "raman_active": true, "kinetic_energy": "O 64%, P 18%"}, {"frequency_cm-1": 212, "symmetry": "A″ (∥ b)", "relative_intensity": 0, "raman_active": true, "kinetic_energy": "O 58%, Mn 15%"}, {"frequency_cm-1": 216, "symmetry": "A′ (⊥ b)", "relative_intensity": 2, "raman_active": true, "kinetic_energy": "O 71%, P 16%"}, {"frequency_cm-1": 224, "symmetry": "A″ (∥ b)", "relative_intensity": 0, "raman_active": true, "kinetic_energy": "O 79%, P 16%", "motion": "shifts PO₄ groups"}, {"frequency_cm-1": 230, "symmetry": "A″ (∥ b)", "relative_intensity": 3, "raman_active": true, "kinetic_energy": "O 72%"}, {"frequency_cm-1": 234, "symmetry": "A′ (⊥ b)", "relative_intensity": 5, "raman_active": true, "kinetic_energy": "O 73%"}, {"frequency_cm-1": 239, "symmetry": "A′ (⊥ b)", "relative_intensity": 12, "raman_active": true, "kinetic_energy": "O 65%, Ca 18%"}, {"frequency_cm-1": 239, "symmetry": "A″ (∥ b)", "relative_intensity": 4, "raman_active": true, "kinetic_energy": "O 70%"}, {"frequency_cm-1": 256, "symmetry": "A′ (⊥ b)", "relative_intensity": 2, "raman_active": true, "kinetic_energy": "O 73%"}, {"frequency_cm-1": 258, "symmetry": "A″ (∥ b)", "relative_intensity": 11, "raman_active": true, "kinetic_energy": "O 73%"}, {"frequency_cm-1": 261, "symmetry": "A′ (⊥ b)", "relative_intensity": 14, "raman_active": true, "kinetic_energy": "O 68%, P 18%", "motion": "shifts PO₄ groups"}, {"frequency_cm-1": 270, "symmetry": "A″ (∥ b)", "relative_intensity": 2, "raman_active": true, "kinetic_energy": "O 50%, Mn 18%, Ti 16%"}, {"frequency_cm-1": 274, "symmetry": "A″ (∥ b)", "relative_intensity": 0, "raman_active": true, "kinetic_energy": "O 70%"}, {"frequency_cm-1": 275, "symmetry": "A′ (⊥ b)", "relative_intensity": 3, "raman_active": true, "kinetic_energy": "O 79%"}, {"frequency_cm-1": 282, "symmetry": "A″ (∥ b)", "relative_intensity": 0, "raman_active": true, "kinetic_energy": "O 61%, Ca 16%", "motion": "shifts PO₄ groups"}, {"frequency_cm-1": 299, "symmetry": "A′ (⊥ b)", "relative_intensity": 3, "raman_active": true, "kinetic_energy": "Ca 45%, O 39%"}, {"frequency_cm-1": 300, "symmetry": "A″ (∥ b)", "relative_intensity": 4, "raman_active": true, "kinetic_energy": "Mn 45%, O 43%"}, {"frequency_cm-1": 305, "symmetry": "A′ (⊥ b)", "relative_intensity": 9, "raman_active": true, "kinetic_energy": "O 49%, Ti 34%"}, {"frequency_cm-1": 312, "symmetry": "A′ (⊥ b)", "relative_intensity": 20, "raman_active": true, "kinetic_energy": "O 71%"}, {"frequency_cm-1": 316, "symmetry": "A′ (⊥ b)", "relative_intensity": 29, "raman_active": true, "kinetic_energy": "O 56%, Ti 29%"}, {"frequency_cm-1": 318, "symmetry": "A″ (∥ b)", "relative_intensity": 58, "raman_active": true, "kinetic_energy": "O 60%, Ti 26%"}, {"frequency_cm-1": 346, "symmetry": "A″ (∥ b)", "relative_intensity": 7, "raman_active": true, "kinetic_energy": "O 58%, Mn 18%"}, {"frequency_cm-1": 347, "symmetry": "A′ (⊥ b)", "relative_intensity": 31, "raman_active": true, "kinetic_energy": "O 62%, Mn 27%"}, {"frequency_cm-1": 356, "symmetry": "A″ (∥ b)", "relative_intensity": 5, "raman_active": true, "kinetic_energy": "O 56%, Ti 32%"}, {"frequency_cm-1": 357, "symmetry": "A′ (⊥ b)", "relative_intensity": 37, "raman_active": true, "kinetic_energy": "O 60%, Ti 30%"}, {"frequency_cm-1": 360, "symmetry": "A″ (∥ b)", "relative_intensity": 0, "raman_active": true, "kinetic_energy": "O 77%"}, {"frequency_cm-1": 364, "symmetry": "A′ (⊥ b)", "relative_intensity": 33, "raman_active": true, "kinetic_energy": "O 71%, Mn 21%"}, {"frequency_cm-1": 372, "symmetry": "A″ (∥ b)", "relative_intensity": 0, "raman_active": true, "kinetic_energy": "O 83%", "motion": "bends PO₄ groups"}, {"frequency_cm-1": 379, "symmetry": "A′ (⊥ b)", "relative_intensity": 15, "raman_active": true, "kinetic_energy": "O 79%, Mn 18%", "motion": "bends PO₄ groups"}, {"frequency_cm-1": 388, "symmetry": "A″ (∥ b)", "relative_intensity": 2, "raman_active": true, "kinetic_energy": "O 46%, Ti 22%, Ca 16%"}, {"frequency_cm-1": 413, "symmetry": "A′ (⊥ b)", "relative_intensity": 3, "raman_active": true, "kinetic_energy": "O 88%", "motion": "bends PO₄ groups"}, {"frequency_cm-1": 422, "symmetry": "A″ (∥ b)", "relative_intensity": 0, "raman_active": true, "kinetic_energy": "O 88%", "motion": "bends PO₄ groups"}, {"frequency_cm-1": 425, "symmetry": "A′ (⊥ b)", "relative_intensity": 4, "raman_active": true, "kinetic_energy": "O 87%", "motion": "bends PO₄ groups"}, {"frequency_cm-1": 428, "symmetry": "A″ (∥ b)", "relative_intensity": 3, "raman_active": true, "kinetic_energy": "O 76%", "motion": "bends PO₄ groups"}, {"frequency_cm-1": 431, "symmetry": "A″ (∥ b)", "relative_intensity": 2, "raman_active": true, "kinetic_energy": "O 96%", "motion": "bends PO₄ groups"}, {"frequency_cm-1": 435, "symmetry": "A′ (⊥ b)", "relative_intensity": 2, "raman_active": true, "kinetic_energy": "O 87%", "motion": "bends PO₄ groups"}, {"frequency_cm-1": 448, "symmetry": "A″ (∥ b)", "relative_intensity": 0, "raman_active": true, "kinetic_energy": "O 95%", "motion": "bends PO₄ groups"}, {"frequency_cm-1": 449, "symmetry": "A′ (⊥ b)", "relative_intensity": 0, "raman_active": true, "kinetic_energy": "O 95%", "motion": "bends PO₄ groups"}, {"frequency_cm-1": 466, "symmetry": "A″ (∥ b)", "relative_intensity": 0, "raman_active": true, "kinetic_energy": "O 78%", "motion": "bends PO₄ groups"}, {"frequency_cm-1": 467, "symmetry": "A′ (⊥ b)", "relative_intensity": 0, "raman_active": true, "kinetic_energy": "O 92%", "motion": "bends PO₄ groups"}, {"frequency_cm-1": 524, "symmetry": "A′ (⊥ b)", "relative_intensity": 0, "raman_active": true, "kinetic_energy": "O 65%, P 34%", "motion": "bends PO₄ groups"}, {"frequency_cm-1": 525, "symmetry": "A″ (∥ b)", "relative_intensity": 0, "raman_active": true, "kinetic_energy": "O 67%, P 31%", "motion": "bends PO₄ groups"}, {"frequency_cm-1": 531, "symmetry": "A″ (∥ b)", "relative_intensity": 0, "raman_active": true, "kinetic_energy": "O 61%, P 36%", "motion": "bends PO₄ groups"}, {"frequency_cm-1": 532, "symmetry": "A′ (⊥ b)", "relative_intensity": 0, "raman_active": true, "kinetic_energy": "O 62%, P 36%", "motion": "bends PO₄ groups"}, {"frequency_cm-1": 539, "symmetry": "A″ (∥ b)", "relative_intensity": 0, "raman_active": true, "kinetic_energy": "O 61%, P 37%", "motion": "bends PO₄ groups"}, {"frequency_cm-1": 544, "symmetry": "A′ (⊥ b)", "relative_intensity": 0, "raman_active": true, "kinetic_energy": "O 57%, P 36%", "motion": "bends PO₄ groups"}, {"frequency_cm-1": 546, "symmetry": "A″ (∥ b)", "relative_intensity": 0, "raman_active": true, "kinetic_energy": "O 63%, P 32%", "motion": "bends PO₄ groups"}, {"frequency_cm-1": 548, "symmetry": "A′ (⊥ b)", "relative_intensity": 0, "raman_active": true, "kinetic_energy": "O 59%, P 33%", "motion": "bends PO₄ groups"}, {"frequency_cm-1": 554, "symmetry": "A″ (∥ b)", "relative_intensity": 0, "raman_active": true, "kinetic_energy": "O 57%, P 38%", "motion": "bends PO₄ groups"}, {"frequency_cm-1": 558, "symmetry": "A′ (⊥ b)", "relative_intensity": 1, "raman_active": true, "kinetic_energy": "O 60%, P 31%", "motion": "bends PO₄ groups"}, {"frequency_cm-1": 570, "symmetry": "A″ (∥ b)", "relative_intensity": 0, "raman_active": true, "kinetic_energy": "O 61%, P 29%", "motion": "bends PO₄ groups"}, {"frequency_cm-1": 575, "symmetry": "A′ (⊥ b)", "relative_intensity": 4, "raman_active": true, "kinetic_energy": "O 57%, P 29%", "motion": "bends PO₄ groups"}, {"frequency_cm-1": 630, "symmetry": "A′ (⊥ b)", "relative_intensity": 17, "raman_active": true, "kinetic_energy": "O 56%, P 40%", "motion": "bends PO₄ groups"}, {"frequency_cm-1": 643, "symmetry": "A′ (⊥ b)", "relative_intensity": 0, "raman_active": true, "kinetic_energy": "O 62%, P 31%", "motion": "bends PO₄ groups"}, {"frequency_cm-1": 644, "symmetry": "A″ (∥ b)", "relative_intensity": 0, "raman_active": true, "kinetic_energy": "O 62%, P 31%", "motion": "bends PO₄ groups"}, {"frequency_cm-1": 664, "symmetry": "A″ (∥ b)", "relative_intensity": 0, "raman_active": true, "kinetic_energy": "O 60%, P 30%", "motion": "bends PO₄ groups"}, {"frequency_cm-1": 669, "symmetry": "A′ (⊥ b)", "relative_intensity": 2, "raman_active": true, "kinetic_energy": "O 58%, P 31%", "motion": "bends PO₄ groups"}, {"frequency_cm-1": 691, "symmetry": "A″ (∥ b)", "relative_intensity": 0, "raman_active": true, "kinetic_energy": "O 63%, P 26%", "motion": "bends PO₄ groups"}, {"frequency_cm-1": 921, "symmetry": "A′ (⊥ b)", "relative_intensity": 100, "raman_active": true, "kinetic_energy": "O 60%, P 39%", "motion": "stretches P–O antisymmetrically"}, {"frequency_cm-1": 928, "symmetry": "A″ (∥ b)", "relative_intensity": 25, "raman_active": true, "kinetic_energy": "O 65%, P 35%", "motion": "stretches P–O antisymmetrically"}, {"frequency_cm-1": 936, "symmetry": "A″ (∥ b)", "relative_intensity": 91, "raman_active": true, "kinetic_energy": "O 61%, P 38%", "motion": "stretches P–O antisymmetrically"}, {"frequency_cm-1": 938, "symmetry": "A′ (⊥ b)", "relative_intensity": 8, "raman_active": true, "kinetic_energy": "O 66%, P 34%", "motion": "stretches P–O antisymmetrically"}, {"frequency_cm-1": 968, "symmetry": "A′ (⊥ b)", "relative_intensity": 58, "raman_active": true, "kinetic_energy": "O 65%, P 34%", "motion": "stretches P–O antisymmetrically"}, {"frequency_cm-1": 972, "symmetry": "A′ (⊥ b)", "relative_intensity": 83, "raman_active": true, "kinetic_energy": "O 66%, P 33%", "motion": "stretches P–O antisymmetrically"}, {"frequency_cm-1": 975, "symmetry": "A″ (∥ b)", "relative_intensity": 3, "raman_active": true, "kinetic_energy": "O 63%, P 37%", "motion": "stretches P–O antisymmetrically"}, {"frequency_cm-1": 989, "symmetry": "A″ (∥ b)", "relative_intensity": 14, "raman_active": true, "kinetic_energy": "O 78%, P 22%", "motion": "stretches P–O"}, {"frequency_cm-1": 993, "symmetry": "A′ (⊥ b)", "relative_intensity": 26, "raman_active": true, "kinetic_energy": "O 74%, P 25%", "motion": "stretches P–O"}, {"frequency_cm-1": 1007, "symmetry": "A″ (∥ b)", "relative_intensity": 0, "raman_active": true, "kinetic_energy": "O 84%, P 16%", "motion": "stretches P–O"}, {"frequency_cm-1": 1012, "symmetry": "A″ (∥ b)", "relative_intensity": 15, "raman_active": true, "kinetic_energy": "O 78%, P 22%", "motion": "stretches P–O"}, {"frequency_cm-1": 1022, "symmetry": "A′ (⊥ b)", "relative_intensity": 13, "raman_active": true, "kinetic_energy": "O 85%", "motion": "stretches P–O"}, {"frequency_cm-1": 1035, "symmetry": "A′ (⊥ b)", "relative_intensity": 10, "raman_active": true, "kinetic_energy": "O 81%, P 18%", "motion": "stretches P–O"}, {"frequency_cm-1": 1039, "symmetry": "A″ (∥ b)", "relative_intensity": 34, "raman_active": true, "kinetic_energy": "O 78%, P 21%", "motion": "stretches P–O"}, {"frequency_cm-1": 1060, "symmetry": "A′ (⊥ b)", "relative_intensity": 0, "raman_active": true, "kinetic_energy": "O 96%", "motion": "stretches P–O"}, {"frequency_cm-1": 1088, "symmetry": "A″ (∥ b)", "relative_intensity": 9, "raman_active": true, "kinetic_energy": "O 75%, P 24%", "motion": "stretches P–O"}, {"frequency_cm-1": 1098, "symmetry": "A″ (∥ b)", "relative_intensity": 2, "raman_active": true, "kinetic_energy": "O 77%, P 22%", "motion": "stretches P–O"}, {"frequency_cm-1": 1100, "symmetry": "A′ (⊥ b)", "relative_intensity": 41, "raman_active": true, "kinetic_energy": "O 69%, P 31%", "motion": "stretches P–O antisymmetrically"}, {"frequency_cm-1": 1106, "symmetry": "A′ (⊥ b)", "relative_intensity": 24, "raman_active": true, "kinetic_energy": "O 65%, P 35%", "motion": "stretches P–O antisymmetrically"}, {"frequency_cm-1": 1129, "symmetry": "A′ (⊥ b)", "relative_intensity": 0, "raman_active": true, "kinetic_energy": "O 65%, P 35%", "motion": "stretches P–O antisymmetrically"}, {"frequency_cm-1": 1134, "symmetry": "A″ (∥ b)", "relative_intensity": 30, "raman_active": true, "kinetic_energy": "O 65%, P 35%", "motion": "stretches P–O antisymmetrically"}, {"frequency_cm-1": 1154, "symmetry": "A″ (∥ b)", "relative_intensity": 0, "raman_active": true, "kinetic_energy": "O 68%, P 31%", "motion": "stretches P–O antisymmetrically"}, {"frequency_cm-1": 1193, "symmetry": "A″ (∥ b)", "relative_intensity": 2, "raman_active": true, "kinetic_energy": "O 64%, P 36%", "motion": "stretches P–O antisymmetrically"}, {"frequency_cm-1": 1196, "symmetry": "A′ (⊥ b)", "relative_intensity": 62, "raman_active": true, "kinetic_energy": "O 67%, P 33%", "motion": "stretches P–O antisymmetrically"}]}, "structure": {"cell": {"a": 14.721, "b": 8.629, "c": 8.736, "beta": 123.98}, "sites": [["Ca", "4a", 0, 0.2443, 0], ["Mn", "4a", 0.1394, 0.2443, 0.4341], ["Ti", "4a", 0.3457, 0.2515, 0.0526], ["P", "4a", 0.0957, 0.3924, 0.7338], ["P", "4a", 0.2445, 0.0448, 0.2479], ["P", "4a", 0.3866, 0.3956, 0.7403], ["O", "4a", 0.0032, 0.3118, 0.7381], ["O", "4a", 0.083, 0.4335, 0.2304], ["O", "4a", 0.0902, 0.3471, 0.5607], ["O", "4a", 0.1673, 0.1537, 0.2646], ["O", "4a", 0.1719, 0.0385, 0.5678], ["O", "4a", 0.2027, 0.3343, 0.9118], ["O", "4a", 0.2834, 0.3355, 0.5692], ["O", "4a", 0.3079, 0.064, 0.917], ["O", "4a", 0.3319, 0.145, 0.2486], ["O", "4a", 0.3928, 0.3554, 0.9187], ["O", "4a", 0.393, 0.4255, 0.2392], ["O", "4a", 0.4836, 0.3268, 0.7438]], "relaxed_in": "r²SCAN+U (U = 1.7 eV on Mn and 1.4 eV on Ti)", "starting_structure": "a calculated one from the Materials Project"}, "ground_state": {"method": "r²SCAN+U", "program": "dft", "energy_above_hull_meV_per_atom": 15, "magnetic_order": "ferromagnetic"}, "notes_on_the_results": {"notes": ["The second strongest line, at 936 cm⁻¹, is 91% as strong as the strongest, so a small error could make them change places.", "The Born charges, as means over directions and each element's atoms, are 2.58 for Ca, 3.66 for Mn, 5.69 for Ti, 4.34 for P and −2.08 for O. A line's dipole needn't follow from the mean Born charges, since their principal values run from 2.21 to 3.20 for Ca, from 3.07 to 5.14 for P and from −4.57 to −0.94 for O.", "The stiffness against its softest strain is too small, or too uncertain, to tell whether the structure is mechanically stable.", "The remaining notes are on the crystal's structure and ground state.", "The crystal's relaxation began in space group R3c with 36 atoms in the primitive cell, and didn't keep that symmetry.", "The gap depends on the magnetic order: on the k-points of the final runs in r²SCAN+U, an order with opposed spins at +3.6 meV per Mn has a gap about 0.4 eV wider than the given order's."]}, "run_times": {"this_property": ["r²SCAN+U finite-difference Γ-point phonons with their ground state (36 atoms, 48 k-points, spin-polarised): 30 min on 16 vCPUs (AMD EPYC).", "r²SCAN+U single point with Berry-phase polarisation, 109 runs (36 atoms, 5×5×5 k-mesh, spin-polarised): 58 s to 6.1 min each on 16 vCPUs, summing to 4.6 h.", "HSE06 single point (36 atoms, 24 k-points, spin-polarised): 8.9 min on 16 vCPUs (AMD EPYC).", "HSE06 DFPT permittivity and Born charges with their ground state (36 atoms, 24 k-points, further k-points of its own for the field's response, spin-polarised): 19 min on 32 vCPUs (Intel Xeon).", "Together these used 94 vCPU-hours."]}}